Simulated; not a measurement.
{"formula": "Rb2MnSe2", "space_group": "Ibam", "property": "electric field gradients and quadrupole couplings", "method": {"name": "r²SCAN+rVV10", "program": "dft", "known_error": "In our tests on 74 crystals, none a known magnet or with a U, 83 quadrupole couplings lay typically 10% from the measured ones, but small ones can be far off, and in four salts with nearly degenerate d orbitals Fe's Mössbauer splittings were mostly 1.6 to 3 times too large."}, "notes": ["The gradients are for atoms at rest. Vzz is the tensor's principal value of largest size. A coupling is the size of eQVzz/h, for the isotope's tabulated quadrupole moment Q (Stone, IAEA, INDC(NDS)-0833, 2021).", "The gradients are those of the magnetic state, whose order, uneven filling of the orbitals or slight distortion can give a site a gradient or an asymmetry that the structure's symmetry forbids. Where it makes a site's atoms differ, the largest is given. An NQR line leaves out the hyperfine field of that order, which would split it.", "The remaining notes are on the crystal's structure and ground state.", "Without a U, the gap in r²SCAN+rVV10 of a compound with moments on an open d shell can be several times too narrow.", "r²SCAN+rVV10 can choose the wrong magnetic order, or give one to a crystal that really has none."], "structure": {"cell": {"a": 7.274, "b": 13.673, "c": 6.466}, "sites": [["Rb", "8j", 0.1624, 0.3532, 0], ["Mn", "4a", 0, 0, 0.25], ["Se", "8j", 0.1888, 0.1023, 0]], "relaxed_in": "r²SCAN+rVV10", "starting_structure": "a measured one from the Crystallography Open Database"}, "values": {"sites": {"Rb": {"Vzz_1e21_V_per_m2": -2.35, "asymmetry": 0.15, "isotope": "87Rb", "quadrupole_coupling_size_MHz": 7.6, "highest_NQR_line_MHz": 3.81}, "Mn": {"Vzz_1e21_V_per_m2": -1.52, "asymmetry": 0.16, "Vzz_axis": "along c", "isotope": "55Mn", "quadrupole_coupling_size_MHz": 12.1, "highest_NQR_line_MHz": 3.62}, "Se": {"Vzz_1e21_V_per_m2": -6.02, "asymmetry": 0.32}}}, "ground_state": {"method": "r²SCAN+rVV10", "program": "dft", "energy_above_hull_meV_per_atom": 0, "magnetic_order": "antiferromagnetic"}, "notes_on_the_results": {"notes": ["By Löwdin's projections, Mn's d orbitals hold 5.43 electrons, and dxy + dx²−y² − (dxz + dyz)/2 − dz² is −0.02, with z along the axis of Vzz. These counts move charge from anions to cations, so they compare only between sites with like neighbours, and to about 0.03 electron. A positive imbalance makes Vzz more positive, but uneven p orbitals, which aren't counted, often outweigh it."]}, "run_times": {"this_property": ["r²SCAN+rVV10 single point with electric field gradients (10 atoms, 135 k-points, spin-polarised): 26 s on 16 vCPUs (AMD EPYC).", "r²SCAN+rVV10 single point (10 atoms, 135 k-points, spin-polarised): 41 s on 16 vCPUs (AMD EPYC).", "Together these used 18 vCPU-minutes."]}}